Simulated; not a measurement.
{"formula": "LiBi(BO3)2", "space_group": "R-3", "property": "band gap", "method": {"name": "HSE06, without phonons or spin–orbit coupling, but for the values that name the coupling", "program": "dft", "known_error": "In our tests on 150 semiconductors to which it gave 1 to 4 eV, HSE06 missed the measured gap by 0.3 eV on average, and was up to about 1 eV too narrow in ionic ones."}, "notes": ["HSE06's band edges were sought on its k-mesh, at points where the ground state's bands lie at or near their edges, and where its own levels pointed to a narrower gap. So a place that symmetry doesn't fix is usually taken from those bands, and is only rough.", "The change that spin–orbit coupling makes to the gap is from HSE06 made self-consistent with it.", "Coordinates of k are in the reciprocal axes of the conventional cell."], "caution": "The crystal's structure or ground state is in some doubt; see the notes after the results.", "structure": {"cell": {"a": 4.799, "c": 15.328}, "sites": [["Li", "3a", 0, 0, 0], ["Bi", "3b", 0, 0, 0.5], ["B", "6c", 0, 0, 0.2461], ["O", "18f", -0.001, 0.2861, 0.7529]], "relaxed_in": "r²SCAN", "starting_structure": "a calculated one from the Alexandria database"}, "values": {"band_gap_eV": 3.18, "gap_type": "indirect", "valence_top_at": "near k = (0.19, 0.36, 0.43)", "conduction_bottom_at": "zone-boundary point k = (0, 0, 1.5)", "least_direct_gap_eV": 3.52, "least_direct_gap_at": "Γ", "band_gap_with_spin_orbit_eV": 3.22, "least_direct_gap_with_spin_orbit_eV": 3.55}, "ground_state": {"method": "r²SCAN", "program": "dft", "energy_above_hull_meV_per_atom": 60, "band_gap_eV": 2.16, "band_gap_with_spin_orbit_eV": 2.19, "magnetic_order": "none"}, "notes_on_the_results": {"notes": ["The remaining notes are on the crystal's structure and ground state.", "Learned potentials relaxed some other structures of this formula and put them higher, and DFT didn't calculate them, so one may still be lower."]}, "run_times": {"this_property": ["HSE06 single point with band energies, 2 runs (10 atoms): 13 s (50 k-points, bands at 2 k-points) and 16 s (100 k-points, bands at 5 k-points) on 16 vCPUs (Intel Xeon).", "HSE06+SOC single point with band energies (10 atoms, 50 k-points, bands at 2 k-points): 63 s on 16 vCPUs (Intel Xeon).", "Together these used 25 vCPU-minutes."]}}